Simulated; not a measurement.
{"formula": "Cu2Ga2Se3S", "space_group": "C2", "property": "point defect", "of": {"defect": "interstitial H"}, "method": {"name": "r²SCAN supercell at one k-point, searched from several starting structures in PBEsol, corrected for its size, and set against HSE06's band edges", "program": "VASP 6.6.1, with our DFT code for the band edges and the permittivity, and pydefect 0.10.1 for the correction", "known_error": "Hydrogen's levels were 0.07 eV from measured ones on average in eight semiconductors; formation energies were 0.5 eV off for Schottky and Frenkel pairs, nearly all in halides, and a like calculation of neutral oxygen vacancies was 0.8 eV off."}, "notes": ["Charges from +1 to −1 were calculated, in a supercell of 48 atoms whose images lie 10.3 Å apart. There, at one mean-value k-point, away from Γ, VASP relaxed twelve defect structures with PBEsol, and then, with r²SCAN, the best at each charge that the defect held. A relaxation stops, often at its first step in the second functional, once it is predicted to gain under 4 meV more in the first or 8 meV in the second, and that gain is counted. One that runs out of steps may have up to 50 meV left. The size correction (after Kumagai and Oba) uses a static permittivity of 11.0 to 11.8 by axis.", "H₂ is taken as no richer than at 1000 K and 1 bar, and all else is at 0 K. Steam and hydrogen's other gaseous compounds are counted only as solids at 0 K, so in a crystal that hydrogen reduces easily the true formation energy is higher.", "Only its likeliest places were calculated, so a lower one may have been missed. Only the nearest neighbours are listed, so longer bonds may be left out.", "The remaining notes are on the crystal's structure and ground state.", "r²SCAN puts Cu's and Ag's filled d levels too high, so such a compound's gap is typically 0.6 to 1.1 eV too narrow, and can close."], "structure": {"cell": {"a": 12.236, "b": 5.542, "c": 5.526, "beta": 116.53}, "sites": [["Cu", "4c", 0.1177, 0, 0.8518], ["Ga", "4c", 0.1232, 0.4804, 0.3787], ["Se", "2a", 0, 0.7396, 0], ["Se", "4c", 0.2502, 0.735, 0.7568], ["S", "2b", 0, 0.2409, 0.5]], "relaxed_in": "r²SCAN", "starting_structure": "a calculated one from the Open Quantum Materials Database"}, "values": {"host_band_gap_eV": 1.54, "stable_charges": [1, -1], "transition_levels": [{"charges": "+1/-1", "above_valence_band_eV": 1.01, "below_conduction_band_eV": 0.52}], "formation_energy_with_fermi_level_at_valence_band_top_eV": {"+1": 1.1, "-1": 3.14}, "formation_energy_with_fermi_level_in_mid_gap_eV": 1.87, "growth_for_these_energies": {"favours_the_defect": "most", "chemical_potentials_from_elements_at_0_K_eV": {"H": -0.71}, "in_equilibrium_with": ["H₂ gas at 1000 K and 1 bar"]}}, "ground_state": {"method": "r²SCAN", "program": "our DFT code", "energy_above_hull_meV_per_atom": 4, "magnetic_order": "none"}, "notes_on_the_results": {"notes": ["Aligned by the mean electrostatic potential, HSE06's valence-band top lies 0.61 eV below r²SCAN's, and its conduction-band bottom 0.20 eV above r²SCAN's, whose gap is 0.73 eV with the supercell's settings. Unless it is said below, a deep level stays put while those edges move, so its depth changes by that edge's shift.", "The level (+1/−1) takes more than one electron at once (negative U), and there the charge 0 lies 0.51 eV higher by a hydrogen-like estimate.", "At a charge of +1, it has 1 S at 1.40 Å, and one Cu atom has moved 0.8 Å away from it. At a charge of −1, it has 2 Ga at 1.76 Å."]}, "run_times": {"this_property": ["Our DFT code, r²SCAN single point (8 atoms, 60 k-points): 14 s on 4 vCPUs (AMD EPYC).", "Our DFT code, HSE06 single point (8 atoms, 5×5×5 k-mesh): 1.7 min on 16 vCPUs (AMD EPYC).", "Our DFT code, r²SCAN single point with band energies (8 atoms, 135 k-points, bands at 4 k-points): 16 s on 4 vCPUs (AMD EPYC).", "Our DFT code, r²SCAN DFPT Γ-point phonons, permittivity and Born charges with their ground state (8 atoms, 245 k-points, further k-points of its own for the field's response): 2.4 min on 16 vCPUs (AMD EPYC).", "pydefect, finite-size charge corrections, 12 runs: 1 to 3 s each on 4 vCPUs (AMD EPYC), summing to 24 s.", "Its runs, timed or not, include those on the perfect crystal, and any on an element, but not those behind its hull of competing phases."]}}